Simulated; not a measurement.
{"formula": "Tb2Si2O7", "space_group": "P-1", "property": "relaxed structure and formation energy", "method": {"name": "r²SCAN", "program": "our DFT code", "known_error": "On compounds of trivalent lanthanides with 4f in the core in our tests, it missed measured volumes by 1.5% and five formation enthalpies by 0.1 eV per atom on average. Its competing phases and elements may have used any of our builds. Put on one zero, their energies agreed within 0.13 meV per atom in nine of ten, but about one magnetic run in fifty ended in another state."}, "notes": ["A learned potential took the relaxation's first steps, and DFT finished it. No distortion of lower symmetry was looked for, except any that an order of spins or orbitals brings, so the crystal may be unstable against one.", "The hull is built from a list of measured and predicted phases of these elements, in the same method. Most of those were relaxed by a learned potential and then loosely by DFT, which in a few left the potential's cell as it was.", "A label such as Tb1 counts that element's sites, in the structure's order.", "Tb is calculated as trivalent, with its 4f electrons held in the core, so their moment and levels are left out. Its PAW file is pslibrary's, regenerated with an added f projector that was set by agreement with VASP.", "Holding 4f in the core leaves false steps in formation energy from one lanthanide to the next. In our tests against measurement, and relative to La₂O₃, the sesquioxides in plain r²SCAN are bound too weakly by 0.4 eV for each Pr, 0.25 for Nd and 0.1 for Sm, and too strongly by up to 0.1 for Tb to Er and 0.2 for Tm. Gd's and Lu's, with 4f in the valence, are 0.15 and 0.2 too weak on that scale. The steps are smaller in alloys. The energy above the hull mostly cancels these steps. A frozen 4f shell overstates the lanthanides' contraction. In our r²SCAN tests against measured cells, insulators' volumes were typically 2% too large with Pr or Nd and 1 to 2% too small with Dy to Tm, against 0.5% too large with Y, La or Lu. Tb's filled 4f level can really lie above the anions' bands, and narrow the gap greatly. Tb₂O₃'s measured optical gap is 3.8 eV (quoted by Gillen et al., arXiv:1208.0503), while in our test HSE06 gave 5.1 with Tb's 4f shell frozen.", "The gap in r²SCAN is usually too narrow, unless a real 4f level lies inside it."], "structure": {"cell": {"a": 6.628, "b": 6.655, "c": 12.049, "alpha": 94.2, "beta": 90.87, "gamma": 91.72}, "sites": [["Tb", "2i", 0.0513, 0.326, 0.1158], ["Tb", "2i", 0.1171, 0.0886, 0.3591], ["Tb", "2i", 0.3268, 0.8264, 0.1085], ["Tb", "2i", 0.369, 0.225, 0.632], ["Si", "2i", 0.1451, 0.6249, 0.3821], ["Si", "2i", 0.1549, 0.1503, 0.8839], ["Si", "2i", 0.3766, 0.7281, 0.5955], ["Si", "2i", 0.4886, 0.6676, 0.8254], ["O", "2i", 0.0009, 0.3347, 0.918], ["O", "2i", 0.0018, 0.9894, 0.8145], ["O", "2i", 0.0358, 0.2301, 0.5733], ["O", "2i", 0.0745, 0.4174, 0.3139], ["O", "2i", 0.2273, 0.9075, 0.6228], ["O", "2i", 0.2308, 0.0856, 0.0035], ["O", "2i", 0.2877, 0.7789, 0.314], ["O", "2i", 0.2885, 0.5747, 0.4909], ["O", "2i", 0.3015, 0.7094, 0.9064], ["O", "2i", 0.3482, 0.2114, 0.8137], ["O", "2i", 0.3565, 0.4879, 0.1261], ["O", "2i", 0.3784, 0.1385, 0.2108], ["O", "2i", 0.4001, 0.5733, 0.696], ["O", "2i", 0.4155, 0.1717, 0.4458]], "relaxed_in": "r²SCAN", "before_relaxation": {"source": "a measured one from the Crystallography Open Database", "space_group": "P-1", "cell": {"a": 6.633, "b": 6.68, "c": 12.097, "alpha": 94.13, "beta": 90.61, "gamma": 91.54}, "sites": [["Tb", "2i", 0.0512, 0.3301, 0.1166], ["Tb", "2i", 0.1166, 0.0903, 0.3593], ["Tb", "2i", 0.334, 0.8278, 0.1063], ["Tb", "2i", 0.3688, 0.2264, 0.631], ["Si", "2i", 0.1463, 0.6261, 0.3831], ["Si", "2i", 0.1545, 0.1491, 0.8836], ["Si", "2i", 0.3766, 0.7287, 0.5954], ["Si", "2i", 0.4878, 0.6657, 0.824], ["O", "2i", 0.001, 0.3317, 0.9194], ["O", "2i", 0.004, 0.9871, 0.8155], ["O", "2i", 0.036, 0.2295, 0.5709], ["O", "2i", 0.074, 0.4234, 0.3155], ["O", "2i", 0.225, 0.906, 0.6219], ["O", "2i", 0.241, 0.0883, 0.0009], ["O", "2i", 0.286, 0.779, 0.3153], ["O", "2i", 0.291, 0.5768, 0.4909], ["O", "2i", 0.302, 0.7048, 0.9049], ["O", "2i", 0.343, 0.2147, 0.8119], ["O", "2i", 0.358, 0.4899, 0.1267], ["O", "2i", 0.378, 0.1394, 0.2088], ["O", "2i", 0.401, 0.5746, 0.6956], ["O", "2i", 0.415, 0.1712, 0.4462]]}}, "values": {"formation_energy_eV_per_atom": -3.51, "energy_above_hull_meV_per_atom": 0, "band_gap_eV": 5.39, "gap_is_direct": false, "least_direct_gap_eV": 5.52, "density_g_per_cm3": 6.09, "volume_Å3_per_atom": 12.04, "magnetic_order_without_4f_moments": "none", "dimensions_of_bonding": 3, "is_polar": false, "nearest_neighbours_Å": {"Si–O": 1.59, "Tb–O": 2.2}, "neighbours": {"Tb1": "8 O (7 at 2.26 to 2.42 and 1 at 2.80 Å) [1 more O at 3.48 Å]", "Tb2": "8 O at 2.24 to 2.75 Å", "Tb3": "9 O (8 at 2.29 to 2.68 and 1 at 3.30 Å) and 1 Si at 3.20 Å [2 more O at 3.91 to 3.99 Å]", "Tb4": "6 O at 2.20 to 2.39 Å [2 more O at 3.04 to 3.05 Å]", "Si1, Si2, Si3 and Si4": "4 O at 1.59 to 1.73 Å [SiO₄ tetrahedron, angles 100 to 118°]", "O1 and O7": "1 Si at 1.65 Å and 3 Tb at 2.36 to 2.54 Å", "O2": "1 Si at 1.63 Å and 3 Tb (1 at 2.24, 1 at 2.34 and 1 at 2.68 Å)", "O3 and O12": "1 Si at 1.63 Å and 3 Tb at 2.31 to 2.80 Å", "O4, O5, O9, O10, O11 and O14": "1 Si at 1.59 to 1.61 Å and 2 Tb at 2.20 to 2.50 Å", "O6": "1 Si at 1.61 Å and 3 Tb (1 at 2.31, 1 at 2.38 and 1 at 3.30 Å)", "O8": "2 Si at 1.65 and 1.67 Å (129° apart)", "O13": "2 Si at 1.65 and 1.73 Å (119° apart) and 1 Tb at 2.39 Å"}, "shortest_distances_of_other_pairs_Å": {"Si–Si": 2.92, "Tb–Si": 3.04, "Tb–Tb": 3.46}, "lowest_mixture_of_other_formulas": [{"formula": "Tb2SiO5", "space_group": "C2/c", "share_of_atoms": 0.727, "formation_energy_eV_per_atom": -3.664, "structure_is_by_analogy": true}, {"formula": "SiO2", "space_group": "P3_221", "share_of_atoms": 0.273, "formation_energy_eV_per_atom": -3.021, "structure_is_from": "the Materials Project"}], "energy_above_that_mixture_meV_per_atom": -21}, "measured": ["Measured at an unlisted temperature: a = 6.633 Å, b = 6.680 Å, c = 12.097 Å, α = 94.13°, β = 90.61° and γ = 91.54° (Zeitschrift für Kristallographie 218, 795, 2003; COD 8103806). The relaxed volume is 0.9% smaller. In the measured cell, the relaxed fractional coordinates put every atom within 0.08 Å of its measured place.", "Measured: density 5930 kg/m³ (293 K).", "Measured: density 6.04 g/cm³ (type B (triclinic), powder, X-ray density).", "Measured: volume 12.14 Å³/atom (diffraction)."], "notes_on_the_results": {"notes": ["Its formula gives only the ratio of its atoms. Judged by their distances, some form Si3O10 and SiO4 groups.", "Through its 6 to 9 O, each Tb shares faces with 0 to 2 Tb, edges with 3 to 4 Tb and 0 to 2 Si, and corners with 1 Tb and 4 to 7 Si. Through their 4 O, Si1 and Si4 each share an edge with 1 Tb, and corners with 6 Tb and 1 Si (Si–O–Si 119 to 129°). Through its 4 O, Si2 shares edges with 3 Tb, and corners with 5 Tb. Through its 4 O, Si3 shares corners with 5 Tb and 2 Si (Si–O–Si 119 to 129°).", "The formation energy is relative to hcp Tb (taken without spin, though weak 5d moments would lower that metal by about 20 meV per atom in r²SCAN with 4f frozen), diamond Si and O₂ molecules.", "Another structure of this formula, one built by analogy in space group P2_1/m, lies 3 meV per atom above the crystal, which counts as a tie, and its volume is about 8% larger.", "The relaxed crystal is itself among the listed phases, one from the Materials Project, and the Materials Project or the COD lists a sample in its space group.", "No moments survive from a start with parallel spins.", "The band gap is indirect, from the zone-boundary point k = (0, 0.5, −0.5) to Γ. The least direct gap lies at Γ. Here k is in the reciprocal axes of the conventional cell."]}, "run_times": {"relaxation_and_ground_state": ["The learned potential PET-OMat, first guess at the structure, which DFT may not use (44 atoms): 19 s on 4 vCPUs (AMD EPYC).", "Our DFT code, r²SCAN single point, 2 runs (44 atoms): 20 s (18 k-points, spin-polarised) and 32 s (90 k-points) on 16 vCPUs (AMD EPYC).", "Our DFT code, r²SCAN relaxation (44 atoms, 18 k-points, 8 steps): 24 s on 16 vCPUs (AMD EPYC).", "Our DFT code, r²SCAN single point with band energies, 2 runs (44 atoms, 18 k-points): 19 s (bands at 29 k-points) and 60 s (bands at 107 k-points) on 16 vCPUs (AMD EPYC).", "Together these used 43 vCPU-minutes."]}}